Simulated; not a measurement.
{"formula": "CoNi8Cu2", "space_group": "C2/m", "property": "electric field gradients and quadrupole couplings", "method": {"name": "r²SCAN", "program": "our DFT code", "known_error": "In our tests on 74 crystals, none a known magnet or with a U, 83 quadrupole couplings lay typically 10% from the measured ones, but small ones can be far off, and in four salts with nearly degenerate d orbitals Fe's Mössbauer splittings were mostly 1.6 to 3 times too large."}, "notes": ["The gradients are for atoms at rest. Vzz is the tensor's principal value of largest size. A coupling is the size of eQVzz/h, for the isotope's tabulated quadrupole moment Q (Stone, IAEA, INDC(NDS)-0833, 2021). A site's number counts its element's sites in the structure's order.", "The gradient at Ni1, Ni2, Ni3 and Ni4 is less sure than the known error says. In our repeats of gradients over 0.3 × 10²¹ V/m² that passed our other checks, our DFT code's and VASP's sizes differed by over a quarter at 17 of 48 sites of Ni and 12 of 44 of Ir, against 4% of all others.", "The gradients are those of the magnetic state, whose order, uneven filling of the orbitals or slight distortion can give a site a gradient or an asymmetry that the structure's symmetry forbids. Where it makes a site's atoms differ, the largest is given. An NQR line leaves out the hyperfine field of that order, which would split it.", "The remaining notes are on the crystal's structure and ground state.", "r²SCAN puts the magnetic metals Cr, Fe and Co too low in energy beside many of their compounds, so one that has been made can seem unstable, most of all where that element is among its competing phases.", "r²SCAN can give a metal moments that are too large, or that the real one lacks, and can choose the wrong order."], "caution": "Some of these results are doubtful; see the notes after them.", "values": {"sites": {"Co": {"Vzz_1e21_V_per_m2": -3.03, "asymmetry": 0.98, "isotope": "59Co", "quadrupole_coupling_size_MHz": 30.7, "highest_NQR_line_MHz": 5.9}, "Ni1": {"Vzz_1e21_V_per_m2": -1.49, "asymmetry": 0.47, "isotope": "61Ni", "quadrupole_coupling_size_MHz": 5.86, "highest_NQR_line_MHz": 3.03}, "Ni2": {"Vzz_1e21_V_per_m2": -0.8, "asymmetry": 0.26, "isotope": "61Ni", "quadrupole_coupling_size_MHz": 3.13, "highest_NQR_line_MHz": 1.58}, "Ni3": {"Vzz_1e21_V_per_m2": 1.49, "asymmetry": 0.69, "isotope": "61Ni", "quadrupole_coupling_size_MHz": 5.85, "highest_NQR_line_MHz": 3.15}, "Ni4": {"Vzz_1e21_V_per_m2": -0.54, "asymmetry": 0.5, "isotope": "61Ni", "quadrupole_coupling_size_MHz": 2.11, "highest_NQR_line_MHz": 1.1}, "Cu": {"Vzz_1e21_V_per_m2": 0.37, "asymmetry": 0.8, "Vzz_axis": "at 16° to its shortest bond (to Ni)", "isotope": "63Cu", "quadrupole_coupling_size_MHz": 1.94, "highest_NQR_line_MHz": 1.07}}}, "structure": {"cell": {"a": 12.585, "b": 3.516, "c": 5.5, "beta": 104.9}, "sites": [["Co", "2a", 0, 0, 0], ["Ni", "4i", 0.0884, 0, 0.4494], ["Ni", "4i", 0.1808, 0, 0.9092], ["Ni", "4i", 0.3657, 0, 0.8252], ["Ni", "4i", 0.4565, 0, 0.2726], ["Cu", "4i", 0.2738, 0, 0.3647]], "relaxed_in": "r²SCAN", "starting_structure": "a calculated one from the Alexandria database"}, "ground_state": {"method": "r²SCAN", "program": "our DFT code", "energy_above_hull_meV_per_atom": 34, "magnetic_order": "ferromagnetic"}, "notes_on_the_results": {"notes": ["At Cu, a coarser mesh of k-points changes the gradient by 9%.", "By Löwdin's projections, Cu's d orbitals hold 9.75 electrons, and dxy + dx²−y² − (dxz + dyz)/2 − dz² is +0.01, with z along the axis of Vzz. These counts move charge from anions to cations, so they compare only between sites with like neighbours, and to about 0.03 electron. A positive imbalance makes Vzz more positive, but uneven p orbitals, which aren't counted, often outweigh it.", "At Co, Ni1, Ni2, Ni3 and Ni4, a coarser mesh of k-points may change the gradient by up to a quarter, or by 0.04 × 10²¹ V/m² where it is small.", "Where the asymmetry is near 1, Vzz's sign and axis say little."]}, "run_times": {"this_property": ["Our DFT code, r²SCAN single point with electric field gradients, 2 runs (11 atoms, spin-polarised): 2.4 min (800 k-points) and 7.5 min (1,764 k-points) on 16 vCPUs (Intel Xeon).", "Our DFT code, r²SCAN single point (11 atoms, 800 k-points, spin-polarised): 3.5 min on 16 vCPUs (Intel Xeon).", "Together these used 3.6 vCPU-hours."]}}